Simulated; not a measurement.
{"formula": "CaP2O6", "space_group": "Cc", "property": "point defect", "of": {"defect": "C on O's site", "site": ["O", "4a", 0.1126, 0.1048, 0.5414]}, "method": {"name": "HSE06 supercell at one k-point, with the atoms held where r²SCAN left them after a search in PBEsol, and corrected for its size", "program": "VASP 6.6.1, with our DFT code for the band gap and the permittivities, and pydefect 0.10.1 for the correction"}, "notes": ["Charges from +2 to −2 were calculated, in a supercell of 144 atoms whose images lie 13.5 Å apart. There, at one mean-value k-point, away from Γ, VASP relaxed 17 defect structures with PBEsol, and then, with r²SCAN, the best at each charge that the defect held. A relaxation stops, often at its first step in the second functional, once it is predicted to gain under 4 meV more in the first or 8 meV in the second, and that gain is counted. One that runs out of steps may have up to 50 meV left. The size correction (after Kumagai and Oba) uses a static permittivity of 5.8 to 13.6 by axis. Of three sites it is on the one that is lowest at a charge of −2, by 2.42 and 2.71 eV in PBEsol. Its other charges were started only there, and on another site its levels may differ. Of the 24 sites that O has, only three were calculated.", "Only the nearest neighbours are listed, so longer bonds may be left out.", "The remaining notes are on the crystal's structure and ground state.", "A real form can lie above another if it is made at high pressure or temperature. DFT can also misrank two forms, as r²SCAN puts rutile above anatase, and hcp Co above bcc.", "The gap in r²SCAN is typically 20 to 30% too narrow, by our tests."], "caution": "Some of these results are doubtful; see the notes after them.", "values": {"host_band_gap_eV": 7.69, "stable_charges": [2, 1, 0, -1, -2], "transition_levels": [{"charges": "+2/+1", "above_valence_band_eV": 1.47, "below_conduction_band_eV": 6.22}, {"charges": "+1/0", "above_valence_band_eV": 3.55, "below_conduction_band_eV": 4.14}, {"charges": "0/-1", "above_valence_band_eV": 4.27, "below_conduction_band_eV": 3.42}, {"charges": "-1/-2", "above_valence_band_eV": 5.1, "below_conduction_band_eV": 2.6}]}, "structure": {"cell": {"a": 13.694, "b": 20.015, "c": 6.757, "beta": 94.62}, "sites": [["Ca", "4a", 0, 0.0526, 0], ["Ca", "4a", -0.0005, 0.432, 0.508], ["Ca", "4a", 0.2429, 0.3096, 0.5157], ["Ca", "4a", 0.2569, 0.1919, 0.9923], ["P", "4a", 0.0733, 0.2939, 0.1738], ["P", "4a", 0.0854, 0.1681, 0.6642], ["P", "4a", 0.1696, 0.0703, 0.3736], ["P", "4a", 0.1854, 0.4452, 0.8353], ["P", "4a", 0.3173, 0.445, 0.1964], ["P", "4a", 0.3497, 0.0674, 0.6288], ["P", "4a", 0.4196, 0.1774, 0.3646], ["P", "4a", 0.4368, 0.3131, 0.8367], ["O", "4a", 0.0163, 0.2299, 0.2362], ["O", "4a", 0.0295, 0.3059, 0.951], ["O", "4a", 0.0558, 0.3516, 0.3047], ["O", "4a", 0.0768, 0.146, 0.873], ["O", "4a", 0.1029, 0.0159, 0.2922], ["O", "4a", 0.109, 0.4895, 0.9065], ["O", "4a", 0.1126, 0.1048, 0.5414], ["O", "4a", 0.1565, 0.2236, 0.6451], ["O", "4a", 0.1522, 0.3902, 0.6963], ["O", "4a", 0.1785, 0.2745, 0.1696], ["O", "4a", 0.2069, 0.1196, 0.2351], ["O", "4a", 0.2505, 0.4124, 0.0183], ["O", "4a", 0.2586, 0.0347, 0.502], ["O", "4a", 0.2658, 0.4856, 0.7288], ["O", "4a", 0.3183, 0.1124, 0.7867], ["O", "4a", 0.3172, 0.4007, 0.3732], ["O", "4a", 0.3396, 0.2787, 0.8297], ["O", "4a", 0.3515, 0.2301, 0.4209], ["O", "4a", 0.4037, 0.1073, 0.4674], ["O", "4a", 0.4174, 0.0121, 0.6981], ["O", "4a", 0.4175, 0.4629, 0.1406], ["O", "4a", 0.4217, 0.1623, 0.1483], ["O", "4a", 0.4393, 0.3802, 0.745], ["O", "4a", 0.4789, 0.3134, 0.0656]], "relaxed_in": "r²SCAN", "starting_structure": "a measured one from the Crystallography Open Database"}, "ground_state": {"method": "r²SCAN", "program": "our DFT code", "energy_above_hull_meV_per_atom": 18, "magnetic_order": "none"}, "notes_on_the_results": {"notes": ["VASP then ran HSE06 on five of the defect's structures and on the perfect cell, with the atoms held. Those are the states that were stable in r²SCAN or might become so, and the hybrid hasn't tested any other charge. The valence-band top is the perfect cell's highest level, moved by r²SCAN's step from its k-point to the true top, and the gap of 7.7 eV is HSE06's by our DFT code.", "As the Fermi level rises through the gap, the defect's charge goes from +2 to +1, then 0, then −1, then −2. (+2/+1) lies 1.47 eV above the valence-band top and 6.22 eV below the conduction-band bottom. (+1/0) lies 3.55 eV above the valence-band top and 4.14 eV below the conduction-band bottom. (0/−1) lies 4.27 eV above the valence-band top and 3.42 eV below the conduction-band bottom. (−1/−2) lies 5.10 eV above the valence-band top and 2.60 eV below the conduction-band bottom.", "Counting from the valence-band top, the study from r²SCAN's energies, in the same gap, has (+2/+1) at 1.49 eV; (+1/0) at 3.64 eV; (0/−1) at 3.97 eV; (−1/−2) at 5.12 eV.", "At a charge of −2, it has 2 P at 1.62 Å, where O had 2 P at 1.58 Å, and lies 0.3 Å off the site. At a charge of −1, with one unpaired electron and 72% of the atoms' spin on one C, it has 2 P at 1.69 Å, where O had 2 P at 1.58 Å, and lies 0.3 Å off the site. At a charge of 0, it has 1 O at 1.52 Å and 2 P at 1.73 Å, where O had 2 P at 1.58 Å, and lies 0.7 Å off the site, and one O atom has moved 0.8 Å towards the defect's site. At a charge of +1, with one unpaired electron and 65% of the atoms' spin on one C, it has 1 O at 1.43 Å and 1 P at 1.78 Å, where O had 2 P at 1.58 Å (of which 1 P is now 1.78 Å away), and lies 0.7 Å off the site, and one O atom has moved 1.0 Å towards the defect's site. At a charge of +2, it has 1 O at 1.31 Å, where O had 2 P at 1.58 Å (of which 2 P are now 1.83 Å away), and lies 0.8 Å off the site, and one O atom has moved 1.1 Å towards the defect's site.", "At a charge of +2, HSE06 leaves a force of 1.3 eV/Å, net of any in the perfect cell, on an atom, so that state might gain up to some tenths of an eV by relaxing.", "HSE06 often makes so wide a gap too narrow, by a few tenths of an eV or, in the widest, by over 2 eV, so levels may lie further from one edge or both than is given, and one just inside the true gap may be missed.", "The remaining notes are on the crystal's structure and ground state.", "The crystal lies 18 meV per atom above another structure of this formula, a measured one (COD 4000621) in space group Cc too but with its atoms arranged differently."], "on_the_method": {"known_error": "Only two deep acceptors' levels were checked, which were 0.06 and 0.13 eV deeper than measured."}}, "run_times": {"this_property": ["Our DFT code, r²SCAN single point (72 atoms, 12 k-points): 14 s on 16 vCPUs (AMD EPYC).", "Our DFT code, HSE06 single point with band energies (72 atoms, 6 k-points, bands at 1 k-point): 6.5 min on 32 vCPUs (AMD EPYC).", "Our DFT code, r²SCAN single point with band energies (72 atoms, 24 k-points, bands at 4 k-points): 42 s on 16 vCPUs (AMD EPYC).", "Our DFT code, r²SCAN DFPT Γ-point phonons, permittivity and Born charges with their ground state (72 atoms, 12 k-points, further k-points of its own for the field's response): 9.6 min on 16 vCPUs (AMD EPYC).", "pydefect, finite-size charge corrections, 22 runs: 2 to 4 s each on 4 vCPUs, summing to 57 s.", "Its runs, timed or not, include those on the perfect crystal, and the semilocal search for the defect's structures."]}}